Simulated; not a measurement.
{"property": "core-level binding energies and their shifts (XPS)", "surface": "bare Cu₂O(111)", "species": "SiHMe3 (trimethylsilane), after a reaction on the surface. It is split into C3H9Si (bonded to the surface's O) and OH (with O from the slab, with no bond to the surface). Within the adsorbate 1 Si–H bond opened. Within the slab 4 Cu–O bonds opened and 1 Cu–O bond formed.", "structure_from": "r²SCAN+rVV10 in our DFT code relaxed it, after a search with a learned potential. That search was for the whole adsorbate and met this product on the way, so other products may lie lower, and the barrier to it wasn't calculated. In that functional it lies at -2.35 eV from the clean slab and the free adsorbate.", "series": ["Core levels of the products of the adsorption of trimethylsilyl compounds, Me3SiX, on bare Cu₂O(111), changing the group X", "Core levels of the products of the adsorption of the methylsilanes on bare Cu₂O(111), changing the number of methyl groups", "Core levels of the products of the adsorption of SiHMe3 on bare oxides, changing the oxide"], "slab": "The slab was cut from the bulk crystal, with 4 trilayers, of which the lowest 2 are held. Its back is bare and relaxed. Here its cell has 32 O, 64 Cu, Si, 10 H and 3 C in all, on 1.24 nm², which makes 0.81 of the added species per nm². This is the stoichiometric face, whose singly bonded Cu have sunk sideways, 1.6 Å from their sites, and move easily. A face without them may be more stable, and wasn't tried. The clean face is metastable, as a rearranged form of a slab of 96 atoms lies about 0.1 eV lower in r²SCAN+rVV10.", "definition": "A binding energy is the energy that takes one electron out of that atom's core shell, with the other electrons relaxed and the nuclei held, as in the main line of an X-ray photoelectron spectrum (XPS). It counts from the clean face's vacuum level, with the substrate's own lines held where they are on the clean face, as spectra are aligned in practice. A measured spectrum counts from the sample's Fermi level, and so lies several eV lower, so it's the distances between the lines here, the substrate's included, that compare with one. A shift is this line less the other, so that a positive one is a higher binding energy. Its initial-state part is the change in the depth of the shell's Kohn–Sham level without a hole, and its final-state part is the rest, which is negative where the hole is better screened. Satellites, multiplets and vibrations are left out.", "method": "Plane-wave PAW DFT in VASP 6.6.1, in r²SCAN, HSE06 and PBEsol, all on that one structure, with a cutoff of 450 eV, real-space projectors, Gaussian smearing of 0.05 eV, the Γ point, and the Coulomb kernel cut off across the vacuum. The PAW files are O, Cu, Si_GW, H and C. Each energy is the difference of two self-consistent total energies, with and without the hole (ΔSCF). The hole is spherical and has no spin, and the rest of the core is frozen. The runs have no spin. The electron leaves the slab. Our own classical correction turns the thin slab, with a hole in every cell, into a thick solid with one hole. It treats the hole as a charge in a layered dielectric (after Komsa and Pasquarello, Phys. Rev. Lett. 110, 095505, 2013), whose permittivity is the slab's own answer to a field in r²SCAN. With a hole the bands' fillings are held, with few or no empty bands, so VASP's warnings of too few bands and of their order are expected. The energy is minimised until a step gains under 3 meV, or for at most 16 steps (twice, if those still gain over 30), in PBEsol from the ground state's orbitals, and then in each other functional from the last one's. That aims at the state which grows out of the ground state, though where the hole pulls an empty level down, electrons can drift into it. Charges are Bader's, from critic2, and count the hole's own. They're only a rough guide to a shift, since a hole makes its atom's basin swell, and the border between two atoms of one element moves easily. So a species' gain of Bader electrons overstates what the hole draws from the slab, most of all where its atom is bonded to the surface. A bond here is a distance within about 0.4 Å of the sum of two covalent radii. For H that is 0.3 Å, so a line's fragment may be named without an H that bridges to the surface.", "scale": "The calculation gives only differences, so each functional is made to match one measured line of each element, which no shift depends on: Si 2p3/2 at 107.1 eV in SiH4 gas (our estimate from the 107.3 eV that Ozaki et al., 2016 give for Si 2p, which we take for the doublet's centre); C 1s at 290.84 eV in CH4 gas (as given by Wang and Chong, 2025); O 1s at 539.9 eV in H2O gas (as given by Ozaki et al., 2016); Cu 2p3/2 at 932.7 eV from the Fermi level in copper (as given by the X-Ray Data Booklet), with HSE06 made to match r²SCAN on Cu(hfac)(vtms) gas instead. ", "known_errors": "Our lab check was on OH, water and small molecules on oxides, half of them on TiO₂. r²SCAN missed 14 measured shifts between two lines of one element in one sample by 0.30 eV on average, or 11% of their mean size (HSE06 by 0.31 eV and PBEsol by 0.29 eV), and by 1.1 at most, and had the right sign in 14 of the 14 of 0.2 eV or more. It missed 4 distances between lines of unlike elements by 0.34 eV on average, or 0.16% (HSE06 by 0.26 eV and PBEsol by 0.53 eV), and by 0.5 at most. That met our own marks. It had no case like this one, with such a species on this sort of substrate, so these values' errors may be larger. A transition metal's own line in a compound is less sure: r²SCAN missed 6 measured shifts of Ti, Cr, Fe and Co between gases by 0.45 eV on average, or 18% (HSE06 by 0.30 eV). The scale of Cu is set in a metallic crystal, and carries over to other materials less well. On such scales r²SCAN's binding energies of gases were off from measurements by -0.1 to +0.1 eV for Sn, -1.2 to -0.3 eV for Ti, -1.1 to -0.3 eV for Cr, +0.3 to +0.4 eV for Fe and +0.2 to +0.9 eV for Co (at most 0.3%), and no other element was tested. A distance between such a line and another element's has that error too, and shifts between like compounds should be surer. On the molecules by which we chose the PAW files, r²SCAN's shifts differed on average from those of all-electron PySCF, whose whole core relaxes, by 0.18 eV for Si (7%; 6 molecules; 0.11 eV in the final-state part alone), 0.05 eV for C (1%; 10 molecules; 0.03 eV in the final-state part alone), 0.03 eV for O (2%; 8 molecules; 0.05 eV in the final-state part alone) and 0.09 eV for Cu (16%; 3 molecules; 0.10 eV in the final-state part alone). In tests on a few insulators and semiconductors, a line moved by 0.03 eV on average and 0.16 at most with the holes twice as far apart, at the same coverage (21 holes, in PBEsol); by 0.03 eV on average and 0.10 at most with a thicker slab (9 holes, in PBEsol); by 0.01 eV on average and 0.08 at most with a finer k-mesh (15 holes, in PBEsol); by 0.03 eV on average and 0.13 at most with a cutoff of 600 eV and exact projectors (9 holes, in r²SCAN). Between our thin slabs of one compound, the distance of the substrate's own lines from each other varies by up to about 0.4 eV (0.7 in SrTiO₃). No shift of a surface species from a free molecule was checked against measurements, and such a one also has the error of the face's vacuum level. The lines are for this coverage, and include the field of the species in the other cells. In three PBEsol tests outside metals, a quarter of the coverage moved a line by 0.14 to 0.37 eV, or 14 to 27% of the species' change to the vacuum level. A line also depends on its structure: bonds 0.02 Å shorter moved one molecule's Hf 4f by 0.22 eV.", "doubts_on_the_structure": ["Its slab is in a rearranged form, 0.1 eV below that of the clean face whose lines are given here, and its energy counts from that lower one."], "substrate": {"about": "Its own lines are of a hole on one atom near the clean slab's middle, which is only 4 Å under its outermost atoms, moved by their initial-state shifts to the mean of that element's atoms there.", "binding_energy_eV": {"Cu 2p3/2": {"r²SCAN": 937.39, "HSE06": 937.46, "PBEsol": 937.4}, "O 1s": {"r²SCAN": 535.73, "HSE06": 535.67, "PBEsol": 536.01}}, "standard_deviation_of_those_atoms'_levels_in_r²SCAN_eV": {"Cu": 0.1, "O": 0.0}, "electronic_permittivity_in_the_slab's_middle_in_r²SCAN": 10.2, "change_of_the_vacuum_level_from_the_clean_face's_in_r²SCAN_eV": -0.85}, "lines": [{"line": "Si 2p3/2", "atom": "Si1", "which_is": "Si in C3H9Si, bonded to 3 C, and to O of the surface", "atoms_like_it_with_itself": 1, "bond_lengths_ang": {"C": [1.85, 1.86, 1.86], "surface O": [1.7]}, "height_over_the_clean_face's_outermost_heavy_atom_ang": 2.5, "binding_energy_eV": {"r²SCAN": 106.5, "HSE06": 106.56, "PBEsol": 106.43}, "shifts": [{"from": "free SiHMe3's Si bonded to H and 3 C", "eV": {"r²SCAN": 0.53, "HSE06": 0.57, "PBEsol": 0.44}, "initial-state_part_in_r²SCAN_eV": 1.75, "final-state_part_in_r²SCAN_eV": -1.22}], "in_r²SCAN": {"bader_charge_without_and_with_the_hole_e": [2.89, 2.17], "species'_gain_of_bader_electrons_with_the_hole": 0.23, "correction_for_the_hole's_images_already_included_eV": 2.91}}, {"line": "C 1s", "atom": "C2", "which_is": "C in C3H9Si, bonded to 3 H and Si", "atoms_like_it_with_itself": 3, "bond_lengths_ang": {"H": [1.09, 1.09, 1.1], "Si": [1.85]}, "height_over_the_clean_face's_outermost_heavy_atom_ang": 2.4, "binding_energy_eV": {"r²SCAN": 289.46, "HSE06": 289.54, "PBEsol": 289.46}, "shifts": [{"from": "free SiHMe3's C bonded to 3 H and Si", "eV": {"r²SCAN": -0.46, "HSE06": -0.4, "PBEsol": -0.53}, "initial-state_part_in_r²SCAN_eV": 0.96, "final-state_part_in_r²SCAN_eV": -1.42}], "in_r²SCAN": {"bader_charge_without_and_with_the_hole_e": [-0.8, -1.43], "species'_gain_of_bader_electrons_with_the_hole": 0.11, "range_of_the_like_atoms'_initial-state_shifts_from_this_one_eV": [-0.08, 0.1], "correction_for_the_hole's_images_already_included_eV": 2.86}}, {"line": "O 1s", "atom": "O3", "which_is": "surface O bonded to H and Cu, and to Si of the species", "atoms_like_it_with_itself": 1, "bond_lengths_ang": {"H": [0.99], "Cu": [1.9], "species Si": [1.7]}, "hydrogen_bonds": ["donated to O, 1.80 Å from the H"], "height_over_the_clean_face's_outermost_heavy_atom_ang": 1.1, "binding_energy_eV": {"r²SCAN": 537.93, "HSE06": 537.91, "PBEsol": 537.92}, "shifts": [{"from": "the substrate's own line", "eV": {"r²SCAN": 2.2, "HSE06": 2.24, "PBEsol": 1.91}, "initial-state_part_in_r²SCAN_eV": 0.5, "final-state_part_in_r²SCAN_eV": 1.7}], "in_r²SCAN": {"bader_charge_without_and_with_the_hole_e": [-1.45, -0.91], "correction_for_the_hole's_images_already_included_eV": 2.6}}, {"line": "Cu 2p3/2", "atom": "Cu4", "which_is": "surface Cu bonded to O", "atoms_like_it_with_itself": 4, "bond_lengths_ang": {"O": [1.89]}, "height_over_the_clean_face's_outermost_heavy_atom_ang": -1.1, "binding_energy_eV": {"r²SCAN": 937.59, "HSE06": 937.69, "PBEsol": 937.58}, "shifts": [{"from": "the substrate's own line", "eV": {"r²SCAN": 0.19, "HSE06": 0.23, "PBEsol": 0.18}, "initial-state_part_in_r²SCAN_eV": 0.1, "final-state_part_in_r²SCAN_eV": 0.09}], "in_r²SCAN": {"bader_charge_without_and_with_the_hole_e": [0.25, 0.77], "range_of_the_like_atoms'_initial-state_shifts_from_this_one_eV": [-0.04, 0.07], "correction_for_the_hole's_images_already_included_eV": 2.16}}, {"line": "Cu 2p3/2", "atom": "Cu5", "which_is": "surface Cu bonded to 2 O", "atoms_like_it_with_itself": 1, "bond_lengths_ang": {"O": [1.84, 1.9]}, "height_over_the_clean_face's_outermost_heavy_atom_ang": -0.7, "binding_energy_eV": {"r²SCAN": 937.73, "HSE06": 937.83, "PBEsol": 937.71}, "shifts": [{"from": "the substrate's own line", "eV": {"r²SCAN": 0.33, "HSE06": 0.37, "PBEsol": 0.31}, "initial-state_part_in_r²SCAN_eV": 0.08, "final-state_part_in_r²SCAN_eV": 0.25}], "in_r²SCAN": {"bader_charge_without_and_with_the_hole_e": [0.57, 1.13], "correction_for_the_hole's_images_already_included_eV": 2.23}}], "agreement_of_the_functionals": {"shifts_whose_sign_they_agree_on": 5, "shifts_whose_sign_they_disagree_on": 0, "their_mean_span": "0.14 eV, or 19% of the shifts' mean size"}, "clean_face's_top_atoms'_binding_energies_in_r²SCAN_eV": ["O bonded to 3 Cu, 0.0 Å deep: 535.11", "Cu bonded to 2 O, 0.7 Å deep: 937.66", "O bonded to 4 Cu, 1.1 Å deep: 536.13", "Cu bonded to O, 1.2 Å deep: 937.54", "O bonded to 4 Cu, 2.5 Å deep: 535.58"], "structure": {"about": "In Å, with z along the outward normal. The atoms with lines are numbered, and the rest of the species and the slab's nearest atoms follow.", "cell_ang": [[11.965, 0.0, 0.0], [-5.982, 10.362, 0.0], [0.0, 0.0, 24.0]], "atoms": ["Si1 0.00 0.00 0.00", "C2 1.32 1.30 -0.09", "O3 -0.88 0.21 -1.44", "Cu4 -3.02 0.86 -3.62", "Cu5 -0.30 0.57 -3.21", "H 2.03 1.07 -0.88", "H 1.88 1.36 0.85", "H 0.88 2.29 -0.30", "C 0.71 -1.71 0.02", "H 1.49 -1.82 -0.73", "H -0.06 -2.47 -0.17", "H 1.16 -1.94 1.00", "C -1.22 0.27 1.37", "H -2.04 -0.45 1.32", "H -0.74 0.16 2.35", "H -1.65 1.27 1.32", "H -1.76 -0.23 -1.58", "O 0.10 0.95 -4.97", "O -2.98 -0.82 -2.76", "Cu -2.91 2.50 -5.37", "Cu -1.61 2.82 -3.36", "Cu -4.31 2.91 -3.46", "Cu -4.39 0.27 -5.74", "O 3.16 -1.38 -2.69", "Cu 1.59 -2.00 -3.38", "Cu -1.44 0.17 -5.68", "Cu -1.60 -1.83 -3.45", "Cu 3.25 0.32 -3.30", "O -0.09 3.70 -2.71", "Cu 1.48 2.96 -3.19", "Cu -4.38 -1.88 -3.24", "O 3.09 2.15 -3.59", "Cu 1.58 0.09 -5.64", "O -2.94 -0.69 -6.37", "Cu 0.05 2.67 -5.67", "O -5.92 1.08 -5.09", "Cu -6.14 -0.20 -3.71", "O -0.05 -2.86 -3.61"]}, "run_times": ["the ground state of a slab in VASP, in PBEsol and then r²SCAN and then HSE06, with its answer to a field (110 atoms): 3,045 s on 16 vCPUs (Intel Xeon).", "a core hole of a slab in VASP, in PBEsol and then r²SCAN and then HSE06, 5 runs (110 atoms): 1,759 to 2,900 s each on 16 vCPUs (AMD EPYC, Intel Xeon)."]}